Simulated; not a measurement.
{"formula": "Ag2CdSnTe2Se2", "space_group": "Fmm2", "property": "surface energy and work function", "of": {"face": "(0 1 0)", "termination": "half a plane of Ag2Te2, with CdSnSe2 at 2.22 Å beneath it as cut"}, "method": {"name": "r²SCAN+rVV10 on a slab", "program": "dft", "known_error": "In our r²SCAN tests, work functions were 0.2 eV too low on average and up to 0.7 (37 faces of 16 crystals), and five elements' mean surface energies within 21% of measurement; compounds' are untested."}, "notes": ["The surface stress is rough: in our test on one face of a metal, it went from 0.8 to 1.9 N/m with the mesh and the thickness.", "The cut leaves half of one plane on each side, and a face that ends in a whole plane can have very different values.", "The cut breaks 3.7 Ag–Se (2.62 Å), 3.7 Ag–Te (2.76 Å) and 3.7 Cd–Te (2.83 Å) bonds per nm², for the two new faces together.", "The slab is bare and stoichiometric. A learned potential (PET-OMat) chose its cut and starting positions, from which r²SCAN+rVV10 relaxed it. A reconstruction may have been missed, and no other thickness was tried.", "The values leave out spin–orbit coupling.", "The remaining notes are on the crystal's structure and ground state.", "r²SCAN+rVV10 puts Cu's and Ag's filled d levels too high, so such a compound's gap is typically 0.6 to 1.1 eV too narrow, and can close."], "caution": "Some of these results are doubtful; see the notes after them.", "values": {"surface_energy_J_per_m2": 0.51, "work_function_eV": null, "tensile_surface_stress_averaged_over_directions_N_per_m": 0.4, "outer_atoms_move_out_from_slab_middle_A": {"Te": 0.23, "Ag": -0.88}}, "structure": {"cell": {"a": 8.651, "b": 8.917, "c": 12.577}, "sites": [["Ag", "8b", 0.25, 0.25, 0], ["Cd", "4a", 0, 0, 0.227], ["Sn", "4a", 0, 0, 0.733], ["Te", "8c", 0, 0.2483, 0.8635], ["Se", "8d", 0.2396, 0, 0.6099]], "relaxed_in": "r²SCAN+rVV10", "starting_structure": "a calculated one from the Open Quantum Materials Database", "slab": {"atoms": 24, "thickness_A": 13.4, "surface_cell": {"a": 7.63, "b": 7.63, "gamma": 111.0}}}, "ground_state": {"method": "r²SCAN+rVV10", "program": "dft", "energy_above_hull_meV_per_atom": 49, "magnetic_order": "none"}, "notes_on_the_results": {"notes": ["The crystal has next to no gap, but the slab has one of 0.55 eV, and its Fermi level is taken at the middle of that. So its levels are unreliable, and aren't given as values.", "Relaxing moves Ag atoms by up to 1.2 Å, so the values are of a face that has rearranged, and may no longer end as it was cut.", "Another cut of this face gives 0.47 J/m², as the mean of its two sides."]}, "run_times": {"this_property": ["The learned potential PET-OMat, first guess at the structure, which DFT may not use (8 atoms): 15 s on 4 vCPUs (AMD EPYC).", "The learned potential PET-OMat, screening and relaxations of candidate slabs, 3 runs (at most 112 atoms): from 30 s (1 face) to 2.9 min (13 faces) on 16 vCPUs, summing to 4.3 min.", "r²SCAN+rVV10 relaxation in a fixed cell, 5 runs (cell with vacuum): from 31 s (16 atoms, 36 k-points, 5 steps) to 8.1 min (48 atoms, 20 k-points, 10 steps) on 16 vCPUs (AMD EPYC), summing to 20 min.", "r²SCAN+rVV10 single point, 8 runs: from 42 s (8 atoms, 891 k-points) to 3.3 min (48 atoms, 40 k-points, cell with vacuum) on 16 vCPUs (AMD EPYC), summing to 15 min.", "r²SCAN+rVV10 single point with band energies, 3 runs (cell with vacuum): from 37 s (16 atoms, 81 k-points, bands at 20 k-points) to 4.9 min (48 atoms, 40 k-points, bands at 17 k-points) on 16 vCPUs (AMD EPYC), summing to 8.7 min.", "Together these used 13 vCPU-hours.", "These runs were for 5 cuts of its faces together."]}}